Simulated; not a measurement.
{"formula": "Ag6SiO4(SeO4)", "space_group": "I4_1/amd", "property": "point defect", "of": {"defect": "O vacancy", "site": ["O", "16h", 0, 0.057, 0.4268]}, "method": {"name": "HSE06 supercell at one k-point, with the atoms held where r²SCAN left them after a search in PBEsol, and corrected for its size", "program": "VASP 6.6.1, with our DFT code for the band gap and the permittivities, and pydefect 0.10.1 for the correction", "known_error": "Seven anion vacancies' levels were 0.5 eV from measured ones on average; those tests had no host whose gap r²SCAN closes."}, "notes": ["VASP then ran HSE06 on one of the defect's structures and on the perfect cell, with the atoms held. Those are the states that were stable in r²SCAN or might become so, and the hybrid hasn't tested any other charge. The valence-band top is the perfect cell's highest level, moved by r²SCAN's step from its k-point to the true top, and the gap of 0.8 eV is HSE06's by our DFT code.", "The remaining notes are on the crystal's structure and ground state.", "r²SCAN puts Cu's and Ag's filled d levels too high, so such a compound's gap is typically 0.8 to 1.5 eV too narrow, and can close."], "caution": "Some of these results are doubtful; see the notes after them.", "structure": {"origin_choice": 2, "cell": {"a": 7.024, "c": 18.122}, "sites": [["Ag", "8e", 0, 0.25, 0.111], ["Ag", "16f", 0.2022, 0, 0], ["Si", "4a", 0, 0.75, 0.125], ["Se", "4b", 0, 0.25, 0.375], ["O", "16h", 0, 0.057, 0.4268], ["O", "16h", 0, 0.0577, 0.8231]], "relaxed_in": "r²SCAN", "starting_structure": "a guess, made by putting other elements into another crystal's structure, and relaxing or resizing it with learned potentials"}, "values": {"host_band_gap_eV": 0.81, "stable_charges": [0], "further_charges_may_be_stable": true, "transition_levels": []}, "ground_state": {"method": "r²SCAN", "program": "our DFT code", "energy_above_hull_meV_per_atom": 0, "magnetic_order": "none"}, "notes_on_the_results": {"notes": ["Charges from +2 to 0 were calculated, in a supercell of 64 atoms whose images lie 9.9 Å apart. There, at one mean-value k-point, away from Γ, VASP relaxed five defect structures with PBEsol, and then, with r²SCAN, the best at each charge that the defect held. A relaxation stops, often at its first step in the second functional, once it is predicted to gain under 4 meV more in the first or 8 meV in the second, and that gain is counted. One that runs out of steps may have up to 50 meV left. The size correction (after Kumagai and Oba) uses a static permittivity of 8.2 to 9.0 by axis, from our DFT code's perturbation theory with r²SCAN. That functional gives this crystal next to no gap, so the permittivity is a rough one, from a coarse k-mesh that avoids the points of high symmetry. Of two sites it is on the one that is lowest at a charge of +2, by 2.48 eV in PBEsol. Its other charges were started only there, and on another site its levels may differ.", "The defect is neutral at every Fermi level, with no level found in the gap. No positive state was found to be stable in the gap. No negative state was found to be stable in the gap.", "Counting from the valence-band top, the study from r²SCAN's energies, in the same gap, has no level in the gap.", "At a charge of 0, its nearest Se (at first 1.65 Å away) moves about 0.25 Å inwards.", "At a charge of 0, HSE06 leaves a force of 0.8 eV/Å, net of any in the perfect cell, on an atom, so that state might gain up to some tenths of an eV by relaxing.", "No run was made at a negative charge, since the search stops where PBEsol shows no level of the defect's own for more electrons, so such a state isn't ruled out.", "The study in r²SCAN has these doubts, which the hybrid hasn't tested. At a charge of +2, the Se that has lost its O may regain a fourth bond by sharing an anion from nearby. Two thirds of such vacancies relaxed to that form in our runs, but no starting structure had it, and this one may have missed it. Of eight that missed it and were repeated in a larger supercell, two reached it there, in zircon-type YVO₄ and ScVO₄, and their energies fell by 1.7 and 1.0 eV. So here the energy at +2 may be too high, and a level too low or missing.", "In r²SCAN the crystal's bands meet or nearly do, so its step to the valence-band top is rough."]}, "run_times": {"this_property": ["Our DFT code, r²SCAN single point (32 atoms, 32 k-points): 19 s on 4 vCPUs (AMD EPYC).", "Our DFT code, HSE06 single point, 2 runs (32 atoms, 32 k-points): 2.8 to 3.0 min each on 16 vCPUs (AMD EPYC).", "Our DFT code, HSE06 single point with band energies (32 atoms, 32 k-points, bands at 3 k-points): 2.7 min on 32 vCPUs (AMD EPYC).", "Our DFT code, r²SCAN single point with band energies (32 atoms, 75 k-points, bands at 4 k-points): 11 s on 16 vCPUs (AMD EPYC).", "Our DFT code, r²SCAN DFPT permittivity and Born charges with their ground state (32 atoms, 3×3×3 k-mesh): 12 min on 16 vCPUs (AMD EPYC).", "Our DFT code, r²SCAN DFPT Γ-point phonons with their ground state (32 atoms, 3×3×3 k-mesh): 43 min on 16 vCPUs (AMD EPYC).", "pydefect, finite-size charge corrections, 4 runs: 3 s each on 4 vCPUs (AMD EPYC), summing to 12 s.", "Its runs, timed or not, include those on the perfect crystal, and the semilocal search for the defect's structures."]}}